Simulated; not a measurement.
{"formula": "Ca2Pd5Zn2Ga", "space_group": "P4/mbm", "property": "relaxed structure and formation energy", "method": {"name": "r²SCAN", "program": "dft", "known_error": "On alloys and other crystals with few anions or none in our tests, it missed measured formation enthalpies by 0.05 eV per atom and volumes by 1.5% on average. Its competing phases and elements may have used any of our builds. Put on one zero, their energies agreed within 0.13 meV per atom in nine of ten, but about one magnetic run in fifty ended in another state."}, "notes": ["A learned potential took the relaxation's first steps, and DFT finished it. No distortion of lower symmetry was looked for, except any that an order of spins or orbitals brings, so the crystal may be unstable against one.", "The hull is built from a list of measured and predicted phases of these elements, in the same method. Most of those were relaxed by a learned potential and then loosely by DFT, which in a few left the potential's cell as it was.", "In our tests the cohesive energies of 22 transition metals missed by 0.4 eV per atom on average, and a compound carries its elements' errors in proportion.", "The states at the Fermi level are averaged over about 0.1 eV.", "A label such as Pd1 counts that element's sites, in the structure's order.", "Our list of phases has no other structure of this formula, so none was compared."], "structure": {"cell": {"a": 9.778, "c": 3.573}, "sites": [["Ca", "4g", 0.1737, 0.6737, 0], ["Pd", "2c", 0, 0.5, 0.5], ["Pd", "8j", 0.0639, 0.1981, 0.5], ["Zn", "4g", 0.3739, 0.8739, 0], ["Ga", "2a", 0, 0, 0]], "relaxed_in": "r²SCAN", "before_relaxation": {"source": "a calculated one from the Alexandria database", "space_group": "P4/mbm", "cell": {"a": 9.955, "c": 3.557}, "sites": [["Ca", "4g", 0.1733, 0.6733, 0], ["Pd", "2c", 0, 0.5, 0.5], ["Pd", "8j", 0.0625, 0.1969, 0.5], ["Zn", "4g", 0.3728, 0.8728, 0], ["Ga", "2a", 0, 0, 0]]}}, "values": {"formation_energy_eV_per_atom": -0.665, "energy_above_hull_meV_per_atom": 59, "cohesive_energy_eV_per_atom": 3.71, "band_gap_eV": 0.0, "states_at_fermi_level_per_eV_per_atom": 0.3, "unenhanced_sommerfeld_coefficient_mJ_per_K2_per_mol_of_atoms": 0.72, "density_g_per_cm3": 7.9, "volume_Å3_per_atom": 17.08, "magnetic_order": "none", "dimensions_of_bonding": 3, "is_polar": false, "nearest_neighbours_Å": {"Pd–Zn": 2.5, "Pd–Ga": 2.71, "Ca–Zn": 2.77}, "neighbours": {"Ca": "3 Zn (1 at 2.77 and 2 at 2.97 Å), 10 Pd (2 at 2.99, 4 at 3.14 and 4 at 3.19 Å) and 2 Ca at 3.57 Å", "Pd1": "4 Zn at 2.50 Å, 4 Ca at 2.99 Å and 4 Pd at 3.02 Å", "Pd2": "2 Zn at 2.55 Å, 2 Ga at 2.71 Å, 3 Pd (2 at 2.88 and 1 at 3.02 Å) and 4 Ca (2 at 3.14 and 2 at 3.19 Å)", "Zn": "6 Pd (2 at 2.50 and 4 at 2.55 Å) and 3 Ca (1 at 2.77 and 2 at 2.97 Å)", "Ga": "8 Pd at 2.71 Å [distorted cube]"}, "shortest_distances_of_other_pairs_Å": {"Zn–Zn": 3.49, "Ga–Ga": 3.57, "Ca–Ga": 3.61, "Zn–Ga": 3.86}, "lowest_mixture_of_other_formulas": [{"formula": "Ca2Pd3Zn", "space_group": "R-3m", "share_of_atoms": 0.45, "formation_energy_eV_per_atom": -0.733, "structure_is_from": "Alexandria"}, {"formula": "CaPd3Ga2", "space_group": "Imma", "share_of_atoms": 0.3, "formation_energy_eV_per_atom": -0.818, "structure_is_from": "our own calculations"}, {"formula": "PdZn", "space_group": "P4/mmm", "share_of_atoms": 0.25, "formation_energy_eV_per_atom": -0.596, "structure_is_from": "the Materials Project"}], "energy_above_that_mixture_meV_per_atom": 59}, "notes_on_the_results": {"notes": ["The formation energy is relative to fcc Ca, fcc Pd (ferromagnetic in r²SCAN, unlike the real metal; the moments lower that metal by about 10 meV per Pd atom), hcp Zn and α-Ga.", "No lower state came from starting with parallel spins."]}, "run_times": {"relaxation_and_ground_state": ["The learned potential PET-MAD, first guess at the structure, which DFT may not use (20 atoms): 15 s on 4 vCPUs (AMD EPYC).", "r²SCAN single point, 4 runs (20 atoms): from 25 s (90 k-points, light settings) to 82 s (90 k-points, spin-polarised, light settings) on 4 vCPUs (Intel Xeon), summing to 3.1 min.", "r²SCAN single point (20 atoms, 252 k-points): 20 s on 16 vCPUs (Intel Xeon).", "r²SCAN relaxation, 2 runs (20 atoms): 27 s (108 k-points, 6 steps) and 47 s (252 k-points, 5 steps) on 16 vCPUs (Intel Xeon).", "r²SCAN single point with band energies (20 atoms, 126 k-points, bands at 96 k-points): 38 s on 16 vCPUs (Intel Xeon).", "Together these used 49 vCPU-minutes."]}}